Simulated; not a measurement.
{"formula": "Ba2CuMgSb2F14", "space_group": "P-1", "property": "effective masses", "method": {"name": "r²SCAN without spin–orbit coupling or phonons, as the bare bands' conductivity masses, averaged over each edge's carriers at 300 K", "program": "The DFT code and BoltzTraP2 26.3.1"}, "notes": ["A carrier's mass is the harmonic mean over directions.", "The distance to the next band is the least at one k-point, among the states within 0.1 eV of the edge.", "A density-of-states mass is that of one band with both spins which would hold as many carriers.", "Spin–orbit coupling on its heavy atoms can change the masses markedly.", "The moments are held in their order, which a real crystal may have lost at 300 K. Another order, even of nearly the same energy, can halve or double a heavy mass.", "Values are capped at 50 mₑ. A heavier mass is only rough, and the interpolation's noise can make it far too light.", "Coordinates of k are in the reciprocal axes of the conventional cell.", "The remaining notes are on the crystal's structure and ground state.", "r²SCAN can choose the wrong magnetic order, or give one to a crystal that really has none."], "caution": "Some of these results are doubtful; see the notes after them.", "values": {"electron_mass_mₑ": "over 50", "electron_masses_by_direction_mₑ": {"at 17° from the normal to the ac plane": "over 50", "at 17° from a": "over 50", "along c": "over 50"}, "electron_density_of_states_mass_mₑ": 15, "effective_density_of_conduction_states_at_300_K_per_cm3": 1.4e+21, "conduction_bottom_at": "zone-boundary point k = (0.5, 0, 0)", "distance_to_the_next_conduction_band_of_its_spin_eV": 0.83, "distance_to_the_conduction_bottom_of_the_other_spin_eV": 3.06, "hole_mass_mₑ": "over 50", "hole_masses_by_direction_mₑ": {"along a": "over 50", "normal to the ac plane": "over 50", "along c": "over 50"}, "hole_density_of_states_mass_mₑ": 11, "effective_density_of_valence_states_at_300_K_per_cm3": 9.5e+20, "valence_top_at": "zone-boundary point k = (0, 0, 0.5)", "distance_to_the_next_valence_band_of_its_spin_eV": 0.16, "distance_to_the_valence_top_of_the_other_spin_eV": 0.16}, "structure": {"cell": {"a": 5.113, "b": 7.609, "c": 16.444, "alpha": 89.25, "beta": 89.01, "gamma": 72.05}, "sites": [["Ba", "2i", 0.2514, 0.3342, 0.1228], ["Ba", "2i", 0.3644, 0.353, 0.6302], ["Cu", "1a", 0, 0, 0], ["Cu", "1b", 0, 0, 0.5], ["Mg", "2i", 0.0427, 0.0036, 0.7712], ["Sb", "2i", 0.3757, 0.2135, 0.3678], ["Sb", "2i", 0.4333, 0.257, 0.8766], ["F", "2i", 0.072, 0.2057, 0.2531], ["F", "2i", 0.094, 0.2852, 0.9492], ["F", "2i", 0.0813, 0.0417, 0.1113], ["F", "2i", 0.1763, 0.4907, 0.3889], ["F", "2i", 0.2142, 0.8982, 0.4104], ["F", "2i", 0.1463, 0.3568, 0.7914], ["F", "2i", 0.2169, 0.1691, 0.5117], ["F", "2i", 0.2929, 0.795, 0.2435], ["F", "2i", 0.2707, 0.024, 0.6789], ["F", "2i", 0.3649, 1.0133, 0.8359], ["F", "2i", 0.3713, 0.8605, 0.9851], ["F", "2i", 0.3056, 0.5499, 0.9005], ["F", "2i", 0.3246, 0.7156, 0.5761], ["F", "2i", 0.5035, 0.3325, 0.2693]], "relaxed_in": "r²SCAN", "starting_structure": "a calculated one from the Materials Project"}, "ground_state": {"method": "r²SCAN", "program": "dft", "energy_above_hull_meV_per_atom": 78, "magnetic_order": "ferromagnetic", "kind_of_order_is_decided_in_this_method": false}, "notes_on_the_results": {"notes": ["The conduction band comes within 0.02 eV of its bottom at the zone-boundary point k = (0, 0.5, 0) too.", "Electrons, whose edge lies at the zone-boundary point k = (0.5, 0, 0): 1200 mₑ at 17° from the normal to the ac plane, 6700 at 17° from a and over 100000 along c, with a harmonic mean of 3200. Their band comes within 0.02 eV of that edge at the zone-boundary point k = (0, 0.5, 0), where the gap counts as direct. Their density-of-states mass, that of one band with both spins which would hold as many carriers as all their valleys do, is 14.8 mₑ. At the edge's own wavevector, the next band of its spin lies 0.90 eV higher. Among the states within 0.1 eV of the edge, that vertical distance falls to about 0.83 eV. The other spin's edge lies about 3.06 eV higher.", "The valence band comes within 0.02 eV of its top at the zone-boundary point k = (0, 0.5, 0) too.", "Holes, whose edge lies at the zone-boundary point k = (0, 0, 0.5): 62 mₑ along a, 510 normal to the ac plane and over 100000 along c, with a harmonic mean of 160. Their band comes within 0.02 eV of that edge at the zone-boundary point k = (0, 0.5, 0), where the gap counts as direct. Their density-of-states mass, that of one band with both spins which would hold as many carriers as all their valleys do, is 11.3 mₑ. At the edge's own wavevector, the next band of its spin lies 0.34 eV lower. Among the states within 0.1 eV of the edge, that vertical distance falls to about 0.16 eV. The other spin's edge lies about 0.16 eV lower.", "HSE06 puts the valence top at zone-boundary point k = (0.5, 0.5, 0.5), so the holes' masses may differ from these.", "The gap of these bands, 1.54 eV, is well under HSE06's, 3.85, but HSE06 can overstate the gaps of such compounds, so either may be the nearer.", "The remaining notes are on the crystal's structure and ground state.", "The crystal's relaxation moved far from the starting structure.", "The magnetic order is undecided, since the lowest states are too close to rank with confidence.", "Without a U, the gap in r²SCAN of a compound with moments on an open d shell can be several times too narrow."], "on_the_method": {"known_error": "We have no test on magnets or on bands as narrow as its electrons' and holes', whose masses depend strongly on the functional, and whose real carriers often hop as small polarons."}}, "run_times": {"this_property": ["r²SCAN single point with band energies, 6 runs (40 atoms, 96 k-points, spin-polarised): from 2.5 min (bands at 50 k-points) to 7.0 min (bands at 160 k-points) on 16 vCPUs (Intel Xeon), summing to 30 min.", "BoltzTraP2, band interpolation and Boltzmann transport (40 atoms, 10 bands, 50 irreducible k-points): 4 s on 4 vCPUs (AMD EPYC).", "Together these used 7.9 vCPU-hours."]}}